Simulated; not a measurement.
{"formula": "Sc5CAs2", "space_group": "Pbam", "property": "optical response and colour of a metal", "method": {"name": "r²SCAN", "program": "dft", "known_error": "In our tests on 21 metals, its reflectance near 633 nm missed the measured one by 4 percentage points in the median, but by 19 to 28 in copper, TiN and AuAl₂, and in an earlier test by 38 in VN."}, "notes": ["The spectrum is that of independent particles, without local fields or spin–orbit coupling. The free electrons' damping isn't calculated, but taken as 0.1 eV. The transitions between bands are smeared by 0.1 eV, and their lifetimes, which would smooth peaks and dips, are left out.", "A reflectance is a flat surface's at normal incidence, and the colour is that of its mirror reflection in daylight. They and ε are means over polarisations. The film is free-standing and has that mean ε, and the sunlight is AM1.5G. The sphere is far smaller than the wavelength, and a value for a range is a mean over photon energy. The dip is the lowest clear local minimum from 390 to 750 nm, and its place is only rough.", "The lowest plasmon is taken as the first energy at which ε₁ rises through zero with an ε₂ under 2, or under 5 if that zero is sharp. The strongest peak of energy loss can lie far higher. Over 8 eV ε₁ often grazes zero, so the plasmon can be many eV wide, and another zero could have counted. Its energy hasn't been tested against measurement."], "values": {"unscreened_plasma_energy_of_free_electrons_eV": 2.13, "least_unscreened_plasma_energy_over_polarisations_eV": 1.46, "polarisation_of_plasmon_and_onset": "along c", "lowest_plasmon_eV": 16.87, "interband_onset_eV": null, "reflectance_percent": {"450 nm": 39, "550 nm": 28, "633 nm": 35, "650 nm": 36}, "permittivity_at_633_nm": {"ε1": 3.4, "ε2": 8.7}, "dip_in_reflectance": {"wavelength_nm": 560, "reflectance_percent": 28}, "interband_ε2": {"0.5 eV": 49, "0.75 eV": 29, "1 eV": 23, "1.25 eV": 14, "1.5 eV": 12, "2 eV": 8.2, "3 eV": 12, "5 eV": 8.7}, "colour_CIELAB": {"L*": 62, "a*": 7, "b*": -10, "C*": 12}, "sunlight_absorbed_by_an_opaque_piece_percent": 57, "daylight_through_a_10_nm_film_percent": 50, "width_of_hyperbolic_range_eV": 0.0, "absorption_of_a_small_sphere_in_water_um2_per_um3": {"400 to 700 nm": 13, "700 to 1350 nm": 9.0}, "mean_interband_ε2_from_800_to_2500_nm": 24}, "structure": {"cell": {"a": 7.336, "b": 10.535, "c": 3.744}, "sites": [["Sc", "2a", 0, 0, 0], ["Sc", "4g", 0.126, 0.3081, 0], ["Sc", "4h", 0.1784, 0.5608, 0.5], ["C", "2c", 0, 0.5, 0], ["As", "4h", 0.0863, 0.8253, 0.5]], "relaxed_in": "r²SCAN", "starting_structure": "a calculated one from the Alexandria database"}, "ground_state": {"method": "r²SCAN", "program": "dft", "energy_above_hull_meV_per_atom": 25, "magnetic_order": "none"}, "notes_on_the_results": {"notes": ["The free electrons' plasma energy is 2.13 eV (2.0 along a, 1.5 along b and 2.7 along c). The plasmon is given for light polarised along c, where the crystal conducts best. That polarisation's ε₁ first rises through zero at 1.02 eV, but with an ε₂ of 13 that is too damped to count as a plasmon. The lowest zero that is sharp, or has little loss, is the plasmon at 16.87 eV.", "Up to 8 eV, the mean ε₂ of the transitions between bands has a local peak of 13 at 2.9 eV. For light polarised along c, the ε₂ of the transitions between bands is already over 1 at 0.3 eV, the lowest energy that is looked at, so no onset is given. A clear window, in which it stays under 1 just above the plasmon, is looked for only where the plasmon lies under 5 eV.", "At 633 nm, depending on the polarisation, it reflects 35% along a, 36% along b and 33% along c, a contrast of 3 points.", "Between 0.5 and 5 eV, a small sphere of it in water absorbs with its most prominent peak at 2.04 eV, where its cross-section for each volume is 15 μm² per μm³ and ε is 2.7 + 8.2i for the polarisation that absorbs most. By 5 eV that cross-section has risen further, to 45. The sphere's plasmon needs ε₁ near −3.5 and a small ε₂.", "From 1.02 eV to 1.68 eV, ε₁ is negative for one polarisation and positive for another, and that is the widest of several such stretches. But to count as hyperbolic it has to be larger in size than ε₂ in both, and no such range is 0.05 eV wide. Within that stretch it comes nearest at 1.20 eV, where ε is −10 + 19i along a, −0.79 + 14i along b and 7.0 + 12i along c."]}, "run_times": {"this_property": ["r²SCAN single point with independent-particle optics (16 atoms, 216 k-points, 108-point k-mesh for the optics, 227 bands, k·p interpolation between the k-points): 3.1 min on 4 vCPUs (AMD EPYC)."]}}